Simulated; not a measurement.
{"formula": "CaVO3", "space_group": "Pnma", "property": "core-level shift in X-ray photoemission", "of": {"line": "V 2p", "reference": "vanadium, in space group 229"}, "method": {"name": "r²SCAN without a U or spin–orbit coupling, with a core electron lifted to the Fermi level on one atom in a supercell of 80 atoms, and the valence electrons relaxed (ΔSCF). Our own script subtracts the reference crystal's result", "program": "VASP 6.6.1", "known_error": "Our only tests on magnets were ten lines of Fe, Co, Ni, NiO, Co₃Sn₂S₂, CuBi₂O₄ and VN (to which r²SCAN gives moments), of which divalent Cu's lay 1.5 eV below the measured one, and the others from 0.7 below to 0.4 above, while in ionic oxides without moments most lines were about 1 eV too high."}, "notes": ["A positive shift is a higher binding energy than the reference's. The initial-state part is from the level's depth in the ground state, and the screening part is positive where the hole is screened less well than in the reference. Satellites, vibrations and surfaces are left out.", "The level's depth is from the crystal's own cell, and the screening part from two runs of the supercell with the same settings, with the hole and without. There the hole's atom is a species of its own, and the others may have softer PAW files.", "The reference was calculated at its measured structure.", "The remaining notes are on the crystal's structure and ground state.", "r²SCAN+U can choose the wrong magnetic order, or give one to a crystal that really has none.", "A U can give moments to a compound with one d electron that really has none, as it does the metal SrVO₃, and VO₂, whose ions really pair."], "caution": "Some of these results are doubtful; see the notes after them.", "structure": {"cell": {"a": 5.302, "b": 7.669, "c": 5.296}, "sites": [["Ca", "4c", 0.036, 0.25, 0.4961], ["V", "4a", 0, 0, 0], ["O", "4c", 0.4851, 0.25, 0.5677], ["O", "8d", 0.2183, 0.5343, 0.7011]], "relaxed_in": "r²SCAN+U (U = 1 eV on V)", "starting_structure": "a calculated one from the Materials Project"}, "values": {"binding_energy_shift_eV": null, "counted_from": "the Fermi level", "reference_counted_from": "the Fermi level"}, "ground_state": {"method": "r²SCAN+U", "program": "our DFT code", "energy_above_hull_meV_per_atom": 0, "magnetic_order": "antiferromagnetic"}, "notes_on_the_results": {"notes": ["Without any hole, VASP's electrons ended with other moments or a much narrower gap, and so not in the crystal's own state. These numbers are that other state's, and aren't counted as this crystal's values.", "These are the figures that aren't counted. V: 512.33 eV, which is 0.23 higher than in vanadium: +2.00 from the level's depth in the ground state, and −1.77 from the screening of the hole.", "The spins were started in the crystal's antiferromagnetic order, but without its U. The reference, vanadium, is calculated with no moments allowed, so any shift includes what the moments themselves do. The calculated moment on V, if it is real, would split the line into a multiplet. That is left out, since the level is averaged over both spins, so a spectrum's tallest peak may lie elsewhere. With the hole, the moments of other atoms changed markedly, which they may have no time to do in photoemission, so the energy may be too low.", "Its ground state has a gap, but any that it has in VASP's r²SCAN is too narrow to be told from none on this mesh, so it is treated as a metal."]}, "run_times": {"this_property": ["VASP, r²SCAN ground state with its core levels, 2 runs: 14 s (1 atom, 25×25×25 k-mesh) and 13 min (20 atoms, 200 k-points, spin-polarised) on 16 vCPUs (AMD EPYC).", "VASP, r²SCAN ΔSCF core-level binding energy from a ground state and a core-hole run, 2 runs: 2.9 min (27 atoms, 4×4×4 k-mesh) and 5.6 h (80 atoms, 3×3×3 k-mesh, spin-polarised) on 16 vCPUs (AMD EPYC).", "Together these used 95 vCPU-hours.", "Its runs, timed or not, include those on its reference."]}}